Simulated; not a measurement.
{"material": "amorphous Si₀.₆B₀.₄O₀.₇₂N₀.₇₂ on 4H-SiC", "family": "amorphous insulators on GaN and silicon carbide", "design": {"channel": "4H-SiC", "host": "Si", "guest": "B", "share": 0.4, "nitrogen": 0.5}, "what": "one periodic stack of amorphous Si₀.₆B₀.₄O₀.₇₂N₀.₇₂ and 4H-SiC(0001), with two interfaces", "formula": "B21C120H24N43O43Si152", "method": "Quenched from the melt with the learned potential PET-MAD, and partly relaxed in r²SCAN with the channel's inner planes held. The barriers use this stack's line-up, HSE06 edges for the channel, and dielectric-dependent PBE0 edges for the vibrating glass. The channel is two mirrored halves, whose backs are capped with hydrogen and face each other across a gap.", "check_against_measurements": {"summary": "Barriers for holes were compared with 18 photoemission values from three groups, mostly of simple oxides on GaN. A change of insulator within one group's values was 0.63 eV off, against 1.03 eV for predicting no change, but among the metal oxides alone it was hardly better than predicting no change. Barriers for electrons failed the same check (1.6 eV off, no better than no change), and oxynitrides, the interface's own dipole and the other properties are unchecked.", "properties": {"barrier for holes": {"bar": "missed, with an error in a change of 0.63 eV, where 0.5 was allowed and predicting no change gives 1.03", "least_change_taken_as_resolved": "0.65 eV"}}, "failed": {"barrier for electrons": "an error in a change of 1.63 eV, against a bar of 0.50 and 1.60 for predicting no change"}}, "known_limit": "Against 12 measured cases on GaN and SiC, ten of this method's conduction edges were within about 0.8 eV, as often high as low. MgO's was about 3 eV too low, and that of an oxide of Al and Ti 1.5 eV too high. So a change in the barrier for electrons between insulators was no better than predicting none.", "caveats": ["By our own rule, a cell is partly crystallised if its cations' strongest Bragg peak is over half a perfect crystal's. Glassy ones have 0.15 to 0.4 of it, and some lie between.", "The hybrid's gaps of these glasses can miss those of real films by about 2 eV either way. Silica's is 9.9 eV against a measured 8.9 (Afanas'ev and Stesmans, 2000), and MgO's barriers on GaN are 2.3 eV for holes and 0.1 for electrons, against a measured 1.2 and 2.8 (Supardan and colleagues, 2019)."], "against_photoemission": "This very pair wasn't compared. In the check's SiO₂ on 4H-SiC, the insulator's conduction edge over the channel's valence edge is 0.13 eV above one group's measured value, and the barrier for holes is 0.88 eV above one group's measured value. Nitrogen moves the valence edge, and this design may miss by another amount.", "quench_ps": 13.8, "partly_crystallised": false, "strongest_bragg_peak_of_the_cations": 0.255, "barriers_ev": {"electrons": 2.946, "holes": 0.657}, "r2scan_gap_at_one_k_point_ev": 0.203, "largest_force_left_ev_angstrom": 0.078, "structure_from_learned_potential": {"lattice_angstrom": [[9.228, 5.328, 0.0], [-9.228, 5.328, 0.0], [0.0, 0.0, 48.392]], "sites_fractional": [["Si", 0.0043, 0.4985, 0.5655], ["Si", 0.1649, 0.8379, 0.5656], ["Si", 0.9962, 0.0035, 0.5667], ["Si", 0.1649, 0.3242, 0.5667], ["Si", 0.3318, 0.665, 0.5636], ["Si", 0.3415, 0.1678, 0.564], ["Si", 0.4947, 0.4978, 0.5646], ["Si", 0.664, 0.8338, 0.5668], ["Si", 0.497, 0.9959, 0.5655], ["Si", 0.6693, 0.3465, 0.5681], ["Si", 0.846, 0.6701, 0.568], ["Si", 0.8296, 0.1614, 0.5677], ["C", 0.1659, 0.669, 0.5532], ["C", 0.3345, 0.9978, 0.5524], ["C", 0.1691, 0.1629, 0.553], ["C", 0.3275, 0.4962, 0.5527], ["C", 0.5001, 0.8331, 0.5523], ["C", 0.5036, 0.337, 0.5518], ["C", 0.6698, 0.6667, 0.5558], ["C", 0.8289, 0.9979, 0.5529], ["C", 0.6645, 0.1701, 0.5564], ["C", 0.8378, 0.5014, 0.5538], ["C", 0.9991, 0.8371, 0.5533], ["C", 0.9985, 0.3279, 0.5542], ["Si", 0.1661, 0.6672, 0.514], ["Si", 0.3334, 0.9992, 0.5136], ["Si", 0.1668, 0.1658, 0.5141], ["Si", 0.3317, 0.4985, 0.5138], ["Si", 0.5006, 0.8339, 0.5136], ["Si", 0.5011, 0.3341, 0.5136], ["Si", 0.6682, 0.6672, 0.5151], ["Si", 0.8325, 0.9994, 0.5142], ["Si", 0.6662, 0.1677, 0.5151], ["Si", 0.8336, 0.5002, 0.5144], ["Si", 0.9993, 0.834, 0.5143], ["Si", 0.9996, 0.3317, 0.5146], ["C", 0.1667, 0.5, 0.5014], ["C", 0.3333, 0.8333, 0.5014], ["C", 0.1667, 1.0, 0.5014], ["C", 0.3333, 0.3333, 0.5014], ["C", 0.5, 0.6667, 0.5014], ["C", 0.5, 0.1667, 0.5014], ["C", 0.6667, 0.5, 0.5014], ["C", 0.8333, 0.8333, 0.5014], ["C", 0.6667, 1.0, 0.5014], ["C", 0.8333, 0.3333, 0.5014], ["C", 0.0, 0.6667, 0.5014], ["C", 0.0, 0.1667, 0.5014], ["Si", 0.1667, 0.5, 0.4622], ["Si", 0.3333, 0.8333, 0.4622], ["Si", 0.1667, 1.0, 0.4622], ["Si", 0.3333, 0.3333, 0.4622], ["Si", 0.5, 0.6667, 0.4622], ["Si", 0.5, 0.1667, 0.4622], ["Si", 0.6667, 0.5, 0.4622], ["Si", 0.8333, 0.8333, 0.4622], ["Si", 0.6667, 1.0, 0.4622], ["Si", 0.8333, 0.3333, 0.4622], ["Si", 0.0, 0.6667, 0.4622], ["Si", 0.0, 0.1667, 0.4622], ["C", 0.1667, 0.6667, 0.4492], ["C", 0.3333, 0.0, 0.4492], ["C", 0.1667, 0.1667, 0.4492], ["C", 0.3333, 0.5, 0.4492], ["C", 0.5, 0.8333, 0.4492], ["C", 0.5, 0.3333, 0.4492], ["C", 0.6667, 0.6667, 0.4492], ["C", 0.8333, 0.0, 0.4492], ["C", 0.6667, 0.1667, 0.4492], ["C", 0.8333, 0.5, 0.4492], ["C", 0.0, 0.8333, 0.4492], ["C", 0.0, 0.3333, 0.4492], ["Si", 0.1667, 0.6667, 0.4102], ["Si", 0.3333, 0.0, 0.4102], ["Si", 0.1667, 0.1667, 0.4102], ["Si", 0.3333, 0.5, 0.4102], ["Si", 0.5, 0.8333, 0.4102], ["Si", 0.5, 0.3333, 0.4102], ["Si", 0.6667, 0.6667, 0.4102], ["Si", 0.8333, 0.0, 0.4102], ["Si", 0.6667, 0.1667, 0.4102], ["Si", 0.8333, 0.5, 0.4102], ["Si", 0.0, 0.8333, 0.4102], ["Si", 0.0, 0.3333, 0.4102], ["C", 1.0, 0.5, 0.3973], ["C", 0.1667, 0.8333, 0.3973], ["C", 0.0, 0.0, 0.3973], ["C", 0.1667, 0.3333, 0.3973], ["C", 0.3333, 0.6667, 0.3973], ["C", 0.3333, 0.1667, 0.3973], ["C", 0.5, 0.5, 0.3973], ["C", 0.6667, 0.8333, 0.3973], ["C", 0.5, 1.0, 0.3973], ["C", 0.6667, 0.3333, 0.3973], ["C", 0.8333, 0.6667, 0.3973], ["C", 0.8333, 0.1667, 0.3973], ["Si", 1.0, 0.5, 0.3582], ["Si", 0.1667, 0.8333, 0.3582], ["Si", 0.0, 0.0, 0.3582], ["Si", 0.1667, 0.3333, 0.3582], ["Si", 0.3333, 0.6667, 0.3582], ["Si", 0.3333, 0.1667, 0.3582], ["Si", 0.5, 0.5, 0.3582], ["Si", 0.6667, 0.8333, 0.3582], ["Si", 0.5, 1.0, 0.3582], ["Si", 0.6667, 0.3333, 0.3582], ["Si", 0.8333, 0.6667, 0.3582], ["Si", 0.8333, 0.1667, 0.3582], ["C", 0.1667, 0.6667, 0.3451], ["C", 0.3333, 0.0, 0.3451], ["C", 0.1667, 0.1667, 0.3451], ["C", 0.3333, 0.5, 0.3451], ["C", 0.5, 0.8333, 0.3451], ["C", 0.5, 0.3333, 0.3451], ["C", 0.6667, 0.6667, 0.3451], ["C", 0.8333, 0.0, 0.3451], ["C", 0.6667, 0.1667, 0.3451], ["C", 0.8333, 0.5, 0.3451], ["C", 0.0, 0.8333, 0.3451], ["C", 0.0, 0.3333, 0.3451], ["H", 0.1667, 0.6667, 0.323], ["H", 0.3333, 0.0, 0.323], ["H", 0.1667, 0.1667, 0.323], ["H", 0.3333, 0.5, 0.323], ["H", 0.5, 0.8333, 0.323], ["H", 0.5, 0.3333, 0.323], ["H", 0.6667, 0.6667, 0.323], ["H", 0.8333, 0.0, 0.323], ["H", 0.6667, 0.1667, 0.323], ["H", 0.8333, 0.5, 0.323], ["H", 0.0, 0.8333, 0.323], ["H", 0.0, 0.3333, 0.323], ["Si", 0.0053, 0.5096, 0.9987], ["Si", 0.165, 0.844, 0.0005], ["Si", 0.9977, 0.0056, 0.0017], ["Si", 0.164, 0.338, 0.9999], ["Si", 0.3351, 0.6776, 0.9997], ["Si", 0.3316, 0.1706, 0.0007], ["Si", 0.4991, 0.5015, 0.0019], ["Si", 0.6646, 0.8316, 0.002], ["Si", 0.5038, 0.0025, 0.0005], ["Si", 0.6653, 0.3349, 0.9997], ["Si", 0.8291, 0.6679, 0.0002], ["Si", 0.8359, 0.178, 0.9986], ["C", 0.1685, 0.6764, 0.0128], ["C", 0.3361, 0.0053, 0.0127], ["C", 0.1656, 0.1717, 0.014], ["C", 0.3321, 0.5063, 0.0123], ["C", 0.5005, 0.836, 0.0137], ["C", 0.4991, 0.3348, 0.0133], ["C", 0.6652, 0.6663, 0.0148], ["C", 0.8304, 0.0058, 0.0119], ["C", 0.6677, 0.1704, 0.0126], ["C", 0.8342, 0.5026, 0.0116], ["C", 0.9955, 0.8356, 0.0133], ["C", 0.0006, 0.3402, 0.0125], ["Si", 0.167, 0.6683, 0.0519], ["Si", 0.3339, 0.001, 0.052], ["Si", 0.1666, 0.1678, 0.0525], ["Si", 0.3329, 0.5014, 0.0519], ["Si", 0.4993, 0.8331, 0.0525], ["Si", 0.4998, 0.3332, 0.0523], ["Si", 0.6664, 0.6662, 0.053], ["Si", 0.8329, 0.0017, 0.0519], ["Si", 0.6671, 0.1674, 0.0519], ["Si", 0.8338, 0.5004, 0.0515], ["Si", 0.9991, 0.8332, 0.0523], ["Si", 0.0001, 0.3344, 0.0518], ["C", 0.1667, 0.5, 0.0649], ["C", 0.3333, 0.8333, 0.0649], ["C", 0.1667, 1.0, 0.0649], ["C", 0.3333, 0.3333, 0.0649], ["C", 0.5, 0.6667, 0.0649], ["C", 0.5, 0.1667, 0.0649], ["C", 0.6667, 0.5, 0.0649], ["C", 0.8333, 0.8333, 0.0649], ["C", 0.6667, 1.0, 0.0649], ["C", 0.8333, 0.3333, 0.0649], ["C", 0.0, 0.6667, 0.0649], ["C", 0.0, 0.1667, 0.0649], ["Si", 0.1667, 0.5, 0.1041], ["Si", 0.3333, 0.8333, 0.1041], ["Si", 0.1667, 1.0, 0.1041], ["Si", 0.3333, 0.3333, 0.1041], ["Si", 0.5, 0.6667, 0.1041], ["Si", 0.5, 0.1667, 0.1041], ["Si", 0.6667, 0.5, 0.1041], ["Si", 0.8333, 0.8333, 0.1041], ["Si", 0.6667, 1.0, 0.1041], ["Si", 0.8333, 0.3333, 0.1041], ["Si", 0.0, 0.6667, 0.1041], ["Si", 0.0, 0.1667, 0.1041], ["C", 0.1667, 0.6667, 0.1171], ["C", 0.3333, 0.0, 0.1171], ["C", 0.1667, 0.1667, 0.1171], ["C", 0.3333, 0.5, 0.1171], ["C", 0.5, 0.8333, 0.1171], ["C", 0.5, 0.3333, 0.1171], ["C", 0.6667, 0.6667, 0.1171], ["C", 0.8333, 0.0, 0.1171], ["C", 0.6667, 0.1667, 0.1171], ["C", 0.8333, 0.5, 0.1171], ["C", 0.0, 0.8333, 0.1171], ["C", 0.0, 0.3333, 0.1171], ["Si", 0.1667, 0.6667, 0.1561], ["Si", 0.3333, 0.0, 0.1561], ["Si", 0.1667, 0.1667, 0.1561], ["Si", 0.3333, 0.5, 0.1561], ["Si", 0.5, 0.8333, 0.1561], ["Si", 0.5, 0.3333, 0.1561], ["Si", 0.6667, 0.6667, 0.1561], ["Si", 0.8333, 0.0, 0.1561], ["Si", 0.6667, 0.1667, 0.1561], ["Si", 0.8333, 0.5, 0.1561], ["Si", 0.0, 0.8333, 0.1561], ["Si", 0.0, 0.3333, 0.1561], ["C", 1.0, 0.5, 0.169], ["C", 0.1667, 0.8333, 0.169], ["C", 0.0, 0.0, 0.169], ["C", 0.1667, 0.3333, 0.169], ["C", 0.3333, 0.6667, 0.169], ["C", 0.3333, 0.1667, 0.169], ["C", 0.5, 0.5, 0.169], ["C", 0.6667, 0.8333, 0.169], ["C", 0.5, 1.0, 0.169], ["C", 0.6667, 0.3333, 0.169], ["C", 0.8333, 0.6667, 0.169], ["C", 0.8333, 0.1667, 0.169], ["Si", 1.0, 0.5, 0.2081], ["Si", 0.1667, 0.8333, 0.2081], ["Si", 0.0, 0.0, 0.2081], ["Si", 0.1667, 0.3333, 0.2081], ["Si", 0.3333, 0.6667, 0.2081], ["Si", 0.3333, 0.1667, 0.2081], ["Si", 0.5, 0.5, 0.2081], ["Si", 0.6667, 0.8333, 0.2081], ["Si", 0.5, 1.0, 0.2081], ["Si", 0.6667, 0.3333, 0.2081], ["Si", 0.8333, 0.6667, 0.2081], ["Si", 0.8333, 0.1667, 0.2081], ["C", 0.1667, 0.6667, 0.2212], ["C", 0.3333, 0.0, 0.2212], ["C", 0.1667, 0.1667, 0.2212], ["C", 0.3333, 0.5, 0.2212], ["C", 0.5, 0.8333, 0.2212], ["C", 0.5, 0.3333, 0.2212], ["C", 0.6667, 0.6667, 0.2212], ["C", 0.8333, 0.0, 0.2212], ["C", 0.6667, 0.1667, 0.2212], ["C", 0.8333, 0.5, 0.2212], ["C", 0.0, 0.8333, 0.2212], ["C", 0.0, 0.3333, 0.2212], ["H", 0.1667, 0.6667, 0.2433], ["H", 0.3333, 0.0, 0.2433], ["H", 0.1667, 0.1667, 0.2433], ["H", 0.3333, 0.5, 0.2433], ["H", 0.5, 0.8333, 0.2433], ["H", 0.5, 0.3333, 0.2433], ["H", 0.6667, 0.6667, 0.2433], ["H", 0.8333, 0.0, 0.2433], ["H", 0.6667, 0.1667, 0.2433], ["H", 0.8333, 0.5, 0.2433], ["H", 0.0, 0.8333, 0.2433], ["H", 0.0, 0.3333, 0.2433], ["O", 0.8183, 0.9351, 0.9095], ["B", 0.4692, 0.066, 0.663], ["O", 0.1735, 0.0046, 0.8251], ["B", 0.3033, 0.2871, 0.6513], ["N", 0.7218, 0.0451, 0.6981], ["B", 0.1418, 0.3254, 0.9361], ["O", 0.1591, 0.2892, 0.6001], ["Si", 0.1634, 0.0044, 0.6579], ["O", 0.8647, 0.9049, 0.7754], ["O", 0.5717, 0.8694, 0.923], ["O", 0.1611, 0.4641, 0.6421], ["B", 0.3108, 0.1277, 0.8227], ["Si", 0.5454, 0.3368, 0.8546], ["N", 0.4358, 0.5968, 0.7377], ["Si", 0.8537, 0.7999, 0.6604], ["Si", 0.2003, 0.8959, 0.907], ["B", 0.3508, 0.345, 0.8989], ["N", 0.4248, 0.1601, 0.8432], ["N", 0.3112, 0.175, 0.9646], ["Si", 0.106, 0.8985, 0.8517], ["O", 0.3364, 0.2248, 0.802], ["N", 0.782, 0.3051, 0.9251], ["Si", 0.5785, 0.4894, 0.6711], ["O", 0.1385, 0.6705, 0.6465], ["Si", 0.3303, 0.506, 0.7078], ["Si", 0.259, 0.6265, 0.6603], ["N", 0.5104, 0.5583, 0.6946], ["Si", 0.9819, 0.9884, 0.8973], ["B", 0.0077, 0.9111, 0.7074], ["N", 0.9693, 0.1548, 0.6899], ["O", 0.8591, 0.2213, 0.8806], ["N", 0.83, 0.3299, 0.694], ["B", 0.5621, 0.6184, 0.7219], ["N", 0.5861, 0.4709, 0.8336], ["N", 0.5032, 0.4115, 0.7693], ["Si", 0.0646, 0.645, 0.8769], ["O", 0.7975, 0.6612, 0.9664], ["N", 0.6652, 0.3953, 0.6038], ["O", 0.9376, 0.4863, 0.881], ["N", 0.1872, 0.3469, 0.9646], ["B", 0.8831, 0.2758, 0.9398], ["N", 0.5882, 0.1472, 0.7228], ["Si", 0.3314, 0.0054, 0.6139], ["N", 0.1137, 0.9872, 0.9195], ["O", 0.6196, 0.3881, 0.6906], ["N", 0.0384, 0.5284, 0.9638], ["N", 0.1687, 0.8706, 0.601], ["Si", 0.8735, 0.2062, 0.7096], ["B", 0.5187, 0.1412, 0.7468], ["B", 0.8313, 0.0596, 0.6723], ["O", 0.0189, 0.4975, 0.5989], ["O", 0.6584, 0.3254, 0.9662], ["Si", 0.2809, 0.5888, 0.8547], ["N", 0.8902, 0.8035, 0.6934], ["B", 0.4677, 0.0724, 0.9116], ["N", 0.8978, 0.6808, 0.6034], ["Si", 0.68, 0.5136, 0.7573], ["O", 0.1622, 0.8795, 0.9671], ["B", 0.1091, 0.1576, 0.6139], ["O", 0.7309, 0.4133, 0.7413], ["O", 0.8241, 0.6335, 0.7747], ["N", 0.9962, 0.9061, 0.7379], ["Si", 0.7749, 0.2758, 0.6604], ["N", 0.4557, 0.3654, 0.6462], ["O", 0.9772, 0.904, 0.8691], ["O", 0.8665, 0.4384, 0.6414], ["O", 0.0674, 0.1389, 0.7646], ["Si", 0.3442, 0.3456, 0.9545], ["O", 0.2209, 0.6496, 0.8783], ["O", 0.6486, 0.7951, 0.9689], ["O", 0.4327, 0.3381, 0.8814], ["O", 0.2635, 0.3228, 0.675], ["B", 0.3922, 0.0606, 0.866], ["N", 0.3312, 0.016, 0.6487], ["N", 0.4413, 0.6092, 0.8586], ["N", 0.6895, 0.6519, 0.7373], ["B", 0.4358, 0.2622, 0.7804], ["O", 0.4639, 0.4669, 0.5976], ["Si", 0.694, 0.3309, 0.7122], ["N", 0.3838, 0.1711, 0.5988], ["Si", 0.489, 0.3439, 0.6128], ["N", 0.2786, 0.3469, 0.9213], ["B", 0.9672, 0.2234, 0.896], ["O", 0.0726, 0.729, 0.9055], ["Si", 0.1508, 0.0168, 0.9538], ["Si", 0.4434, 0.8641, 0.943], ["B", 0.6797, 0.8353, 0.9179], ["B", 0.1757, 0.6147, 0.9587], ["O", 0.8134, 0.1352, 0.6013], ["B", 0.0304, 0.8061, 0.6162], ["Si", 0.2446, 0.5014, 0.803], ["O", 0.6743, 0.3392, 0.8728], ["O", 0.3482, 0.6728, 0.5971], ["Si", 0.7845, 0.5391, 0.6244], ["N", 0.4302, 0.5825, 0.801], ["N", 0.9813, 0.0248, 0.6021], ["O", 0.4589, 0.9561, 0.6025], ["O", 0.0381, 0.1539, 0.8869], ["N", 0.8126, 0.9398, 0.652], ["N", 0.1581, 0.5038, 0.8302], ["N", 0.1412, 0.0358, 0.6922], ["B", 0.9854, 0.9958, 0.7592], ["O", 0.5984, 0.189, 0.6537], ["O", 0.5224, 0.1927, 0.9278], ["Si", 0.5007, 0.5597, 0.8313], ["O", 0.4722, 0.9866, 0.6844], ["Si", 0.1405, 0.199, 0.6954], ["O", 0.421, 0.7521, 0.6458], ["O", 0.0494, 0.725, 0.8494], ["N", 0.0071, 0.2883, 0.9237], ["N", 0.2488, 0.9578, 0.8739], ["O", 0.0095, 0.0128, 0.9678], ["Si", 0.6502, 0.6548, 0.9545], ["Si", 0.8023, 0.3339, 0.8894], ["N", 0.5013, 0.4944, 0.9652], ["N", 0.0193, 0.8525, 0.6431], ["Si", 0.8426, 0.7705, 0.7546], ["Si", 0.1031, 0.2889, 0.7498], ["N", 0.258, 0.5914, 0.6926], ["N", 0.6502, 0.851, 0.6032], ["N", 0.2139, 0.4216, 0.7727], ["O", 0.9444, 0.268, 0.7402], ["Si", 0.0498, 0.5133, 0.6313], ["N", 0.7278, 0.6087, 0.6504], ["O", 0.8312, 0.1682, 0.6514], ["O", 0.5013, 0.083, 0.8843], ["O", 0.5197, 0.9875, 0.9671], ["Si", 0.4775, 0.8007, 0.6148], ["B", 0.5917, 0.0447, 0.7018], ["Si", 0.4092, 0.5055, 0.7674], ["N", 0.2116, 0.3247, 0.722], ["Si", 0.816, 0.9949, 0.6179], ["N", 0.466, 0.1588, 0.7693], ["O", 0.6507, 0.6933, 0.9223], ["N", 0.3572, 0.9317, 0.923], ["B", 0.654, 0.2756, 0.9403], ["N", 0.1843, 0.1553, 0.6381], ["N", 0.3244, 0.7031, 0.9614], ["O", 0.8481, 0.2044, 0.965]]}, "structure_after_r2scan": {"lattice_angstrom": [[9.228, 5.328, 0.0], [-9.228, 5.328, 0.0], [0.0, 0.0, 48.392]], "sites_fractional": [["Si", 0.0059, 0.4974, 0.5656], ["Si", 0.1649, 0.8366, 0.5654], ["Si", 0.9933, 0.0034, 0.5679], ["Si", 0.1658, 0.3227, 0.5673], ["Si", 0.3331, 0.6643, 0.5639], ["Si", 0.3411, 0.1663, 0.5641], ["Si", 0.4958, 0.4969, 0.5651], ["Si", 0.6657, 0.836, 0.5682], ["Si", 0.497, 0.9943, 0.5654], ["Si", 0.6695, 0.3427, 0.5675], ["Si", 0.8456, 0.6674, 0.5681], ["Si", 0.8281, 0.1609, 0.5665], ["C", 0.167, 0.6681, 0.5531], ["C", 0.3344, 0.9967, 0.5521], ["C", 0.1681, 0.1611, 0.5533], ["C", 0.3285, 0.4952, 0.5529], ["C", 0.5008, 0.832, 0.5524], ["C", 0.5035, 0.3362, 0.5517], ["C", 0.67, 0.6668, 0.5563], ["C", 0.8289, 0.9969, 0.5527], ["C", 0.6628, 0.1683, 0.5551], ["C", 0.8387, 0.4997, 0.5536], ["C", 0.9984, 0.8367, 0.5536], ["C", 0.9999, 0.3276, 0.554], ["Si", 0.1664, 0.6671, 0.5141], ["Si", 0.3334, 0.9991, 0.5136], ["Si", 0.1663, 0.1651, 0.5145], ["Si", 0.3316, 0.4981, 0.5142], ["Si", 0.501, 0.8338, 0.5139], ["Si", 0.501, 0.3339, 0.5137], ["Si", 0.6682, 0.6674, 0.5155], ["Si", 0.8324, 0.9986, 0.5144], ["Si", 0.6655, 0.1672, 0.5149], ["Si", 0.8339, 0.4997, 0.5146], ["Si", 0.999, 0.8342, 0.5147], ["Si", 0.0001, 0.3318, 0.5147], ["C", 0.1667, 0.5, 0.5014], ["C", 0.3333, 0.8333, 0.5014], ["C", 0.1667, 1.0, 0.5014], ["C", 0.3333, 0.3333, 0.5014], ["C", 0.5, 0.6667, 0.5014], ["C", 0.5, 0.1667, 0.5014], ["C", 0.6667, 0.5, 0.5014], ["C", 0.8333, 0.8333, 0.5014], ["C", 0.6667, 1.0, 0.5014], ["C", 0.8333, 0.3333, 0.5014], ["C", 0.0, 0.6667, 0.5014], ["C", 0.0, 0.1667, 0.5014], ["Si", 0.1667, 0.5, 0.4622], ["Si", 0.3333, 0.8333, 0.4622], ["Si", 0.1667, 1.0, 0.4622], ["Si", 0.3333, 0.3333, 0.4622], ["Si", 0.5, 0.6667, 0.4622], ["Si", 0.5, 0.1667, 0.4622], ["Si", 0.6667, 0.5, 0.4622], ["Si", 0.8333, 0.8333, 0.4622], ["Si", 0.6667, 1.0, 0.4622], ["Si", 0.8333, 0.3333, 0.4622], ["Si", 0.0, 0.6667, 0.4622], ["Si", 0.0, 0.1667, 0.4622], ["C", 0.1667, 0.6667, 0.4492], ["C", 0.3333, 0.0, 0.4492], ["C", 0.1667, 0.1667, 0.4492], ["C", 0.3333, 0.5, 0.4492], ["C", 0.5, 0.8333, 0.4492], ["C", 0.5, 0.3333, 0.4492], ["C", 0.6667, 0.6667, 0.4492], ["C", 0.8333, 0.0, 0.4492], ["C", 0.6667, 0.1667, 0.4492], ["C", 0.8333, 0.5, 0.4492], ["C", 0.0, 0.8333, 0.4492], ["C", 0.0, 0.3333, 0.4492], ["Si", 0.1667, 0.6667, 0.4102], ["Si", 0.3333, 0.0, 0.4102], ["Si", 0.1667, 0.1667, 0.4102], ["Si", 0.3333, 0.5, 0.4102], ["Si", 0.5, 0.8333, 0.4102], ["Si", 0.5, 0.3333, 0.4102], ["Si", 0.6667, 0.6667, 0.4102], ["Si", 0.8333, 0.0, 0.4102], ["Si", 0.6667, 0.1667, 0.4102], ["Si", 0.8333, 0.5, 0.4102], ["Si", 0.0, 0.8333, 0.4102], ["Si", 0.0, 0.3333, 0.4102], ["C", 1.0, 0.5, 0.3973], ["C", 0.1667, 0.8333, 0.3973], ["C", 0.0, 0.0, 0.3973], ["C", 0.1667, 0.3333, 0.3973], ["C", 0.3333, 0.6667, 0.3973], ["C", 0.3333, 0.1667, 0.3973], ["C", 0.5, 0.5, 0.3973], ["C", 0.6667, 0.8333, 0.3973], ["C", 0.5, 1.0, 0.3973], ["C", 0.6667, 0.3333, 0.3973], ["C", 0.8333, 0.6667, 0.3973], ["C", 0.8333, 0.1667, 0.3973], ["Si", 1.0, 0.5, 0.3582], ["Si", 0.1667, 0.8333, 0.3582], ["Si", 0.0, 0.0, 0.3582], ["Si", 0.1667, 0.3333, 0.3582], ["Si", 0.3333, 0.6667, 0.3582], ["Si", 0.3333, 0.1667, 0.3582], ["Si", 0.5, 0.5, 0.3582], ["Si", 0.6667, 0.8333, 0.3582], ["Si", 0.5, 1.0, 0.3582], ["Si", 0.6667, 0.3333, 0.3582], ["Si", 0.8333, 0.6667, 0.3582], ["Si", 0.8333, 0.1667, 0.3582], ["C", 0.1667, 0.6667, 0.3451], ["C", 0.3333, 0.0, 0.3451], ["C", 0.1667, 0.1667, 0.3451], ["C", 0.3333, 0.5, 0.3451], ["C", 0.5, 0.8333, 0.3451], ["C", 0.5, 0.3333, 0.3451], ["C", 0.6667, 0.6667, 0.3451], ["C", 0.8333, 0.0, 0.3451], ["C", 0.6667, 0.1667, 0.3451], ["C", 0.8333, 0.5, 0.3451], ["C", 0.0, 0.8333, 0.3451], ["C", 0.0, 0.3333, 0.3451], ["H", 0.1667, 0.6667, 0.323], ["H", 0.3333, 0.0, 0.323], ["H", 0.1667, 0.1667, 0.323], ["H", 0.3333, 0.5, 0.323], ["H", 0.5, 0.8333, 0.323], ["H", 0.5, 0.3333, 0.323], ["H", 0.6667, 0.6667, 0.323], ["H", 0.8333, 0.0, 0.323], ["H", 0.6667, 0.1667, 0.323], ["H", 0.8333, 0.5, 0.323], ["H", 0.0, 0.8333, 0.323], ["H", 0.0, 0.3333, 0.323], ["Si", 0.0057, 0.506, 0.9985], ["Si", 0.1656, 0.8402, 0.0006], ["Si", 0.9985, 0.0024, 0.0012], ["Si", 0.1645, 0.3348, 0.9995], ["Si", 0.3355, 0.6741, 0.9997], ["Si", 0.3319, 0.1666, 0.0004], ["Si", 0.4994, 0.4984, 0.0017], ["Si", 0.6644, 0.8286, 0.0019], ["Si", 0.5051, 0.9995, 0.0004], ["Si", 0.6664, 0.3322, 0.9993], ["Si", 0.8297, 0.6657, 0.0002], ["Si", 0.8365, 0.1741, 0.9987], ["C", 0.1686, 0.6733, 0.0129], ["C", 0.3372, 0.0023, 0.0126], ["C", 0.1659, 0.1687, 0.0138], ["C", 0.3325, 0.5033, 0.0123], ["C", 0.5008, 0.8334, 0.0138], ["C", 0.4999, 0.332, 0.0131], ["C", 0.6655, 0.664, 0.0148], ["C", 0.831, 0.0025, 0.0118], ["C", 0.6684, 0.1681, 0.0125], ["C", 0.8345, 0.5004, 0.0115], ["C", 0.9962, 0.8332, 0.0133], ["C", 0.001, 0.337, 0.0126], ["Si", 0.167, 0.6679, 0.0519], ["Si", 0.3343, 0.0005, 0.0519], ["Si", 0.1665, 0.1673, 0.0523], ["Si", 0.3329, 0.5009, 0.0518], ["Si", 0.4993, 0.8326, 0.0525], ["Si", 0.4999, 0.3326, 0.0521], ["Si", 0.6663, 0.6657, 0.0529], ["Si", 0.8329, 0.0009, 0.0517], ["Si", 0.6672, 0.167, 0.0518], ["Si", 0.8338, 0.5, 0.0514], ["Si", 0.9989, 0.8326, 0.0522], ["Si", 0.0002, 0.3339, 0.0517], ["C", 0.1667, 0.5, 0.0649], ["C", 0.3333, 0.8333, 0.0649], ["C", 0.1667, 1.0, 0.0649], ["C", 0.3333, 0.3333, 0.0649], ["C", 0.5, 0.6667, 0.0649], ["C", 0.5, 0.1667, 0.0649], ["C", 0.6667, 0.5, 0.0649], ["C", 0.8333, 0.8333, 0.0649], ["C", 0.6667, 1.0, 0.0649], ["C", 0.8333, 0.3333, 0.0649], ["C", 0.0, 0.6667, 0.0649], ["C", 0.0, 0.1667, 0.0649], ["Si", 0.1667, 0.5, 0.1041], ["Si", 0.3333, 0.8333, 0.1041], ["Si", 0.1667, 1.0, 0.1041], ["Si", 0.3333, 0.3333, 0.1041], ["Si", 0.5, 0.6667, 0.1041], ["Si", 0.5, 0.1667, 0.1041], ["Si", 0.6667, 0.5, 0.1041], ["Si", 0.8333, 0.8333, 0.1041], ["Si", 0.6667, 1.0, 0.1041], ["Si", 0.8333, 0.3333, 0.1041], ["Si", 0.0, 0.6667, 0.1041], ["Si", 0.0, 0.1667, 0.1041], ["C", 0.1667, 0.6667, 0.1171], ["C", 0.3333, 0.0, 0.1171], ["C", 0.1667, 0.1667, 0.1171], ["C", 0.3333, 0.5, 0.1171], ["C", 0.5, 0.8333, 0.1171], ["C", 0.5, 0.3333, 0.1171], ["C", 0.6667, 0.6667, 0.1171], ["C", 0.8333, 0.0, 0.1171], ["C", 0.6667, 0.1667, 0.1171], ["C", 0.8333, 0.5, 0.1171], ["C", 0.0, 0.8333, 0.1171], ["C", 0.0, 0.3333, 0.1171], ["Si", 0.1667, 0.6667, 0.1561], ["Si", 0.3333, 0.0, 0.1561], ["Si", 0.1667, 0.1667, 0.1561], ["Si", 0.3333, 0.5, 0.1561], ["Si", 0.5, 0.8333, 0.1561], ["Si", 0.5, 0.3333, 0.1561], ["Si", 0.6667, 0.6667, 0.1561], ["Si", 0.8333, 0.0, 0.1561], ["Si", 0.6667, 0.1667, 0.1561], ["Si", 0.8333, 0.5, 0.1561], ["Si", 0.0, 0.8333, 0.1561], ["Si", 0.0, 0.3333, 0.1561], ["C", 1.0, 0.5, 0.169], ["C", 0.1667, 0.8333, 0.169], ["C", 0.0, 0.0, 0.169], ["C", 0.1667, 0.3333, 0.169], ["C", 0.3333, 0.6667, 0.169], ["C", 0.3333, 0.1667, 0.169], ["C", 0.5, 0.5, 0.169], ["C", 0.6667, 0.8333, 0.169], ["C", 0.5, 1.0, 0.169], ["C", 0.6667, 0.3333, 0.169], ["C", 0.8333, 0.6667, 0.169], ["C", 0.8333, 0.1667, 0.169], ["Si", 1.0, 0.5, 0.2081], ["Si", 0.1667, 0.8333, 0.2081], ["Si", 0.0, 0.0, 0.2081], ["Si", 0.1667, 0.3333, 0.2081], ["Si", 0.3333, 0.6667, 0.2081], ["Si", 0.3333, 0.1667, 0.2081], ["Si", 0.5, 0.5, 0.2081], ["Si", 0.6667, 0.8333, 0.2081], ["Si", 0.5, 1.0, 0.2081], ["Si", 0.6667, 0.3333, 0.2081], ["Si", 0.8333, 0.6667, 0.2081], ["Si", 0.8333, 0.1667, 0.2081], ["C", 0.1667, 0.6667, 0.2212], ["C", 0.3333, 0.0, 0.2212], ["C", 0.1667, 0.1667, 0.2212], ["C", 0.3333, 0.5, 0.2212], ["C", 0.5, 0.8333, 0.2212], ["C", 0.5, 0.3333, 0.2212], ["C", 0.6667, 0.6667, 0.2212], ["C", 0.8333, 0.0, 0.2212], ["C", 0.6667, 0.1667, 0.2212], ["C", 0.8333, 0.5, 0.2212], ["C", 0.0, 0.8333, 0.2212], ["C", 0.0, 0.3333, 0.2212], ["H", 0.1667, 0.6667, 0.2433], ["H", 0.3333, 0.0, 0.2433], ["H", 0.1667, 0.1667, 0.2433], ["H", 0.3333, 0.5, 0.2433], ["H", 0.5, 0.8333, 0.2433], ["H", 0.5, 0.3333, 0.2433], ["H", 0.6667, 0.6667, 0.2433], ["H", 0.8333, 0.0, 0.2433], ["H", 0.6667, 0.1667, 0.2433], ["H", 0.8333, 0.5, 0.2433], ["H", 0.0, 0.8333, 0.2433], ["H", 0.0, 0.3333, 0.2433], ["O", 0.8209, 0.9253, 0.9086], ["B", 0.4748, 0.0488, 0.6616], ["O", 0.1787, 0.9844, 0.8249], ["B", 0.3048, 0.2735, 0.6513], ["N", 0.7225, 0.0095, 0.6998], ["B", 0.1442, 0.3164, 0.9358], ["O", 0.1664, 0.2877, 0.6005], ["Si", 0.1655, 0.99, 0.6578], ["O", 0.8708, 0.877, 0.7765], ["O", 0.5774, 0.8659, 0.923], ["O", 0.1667, 0.4559, 0.6416], ["B", 0.3172, 0.1067, 0.8219], ["Si", 0.5498, 0.3182, 0.854], ["N", 0.4369, 0.5714, 0.7379], ["Si", 0.8545, 0.782, 0.6604], ["Si", 0.2027, 0.8832, 0.9072], ["B", 0.352, 0.331, 0.8981], ["N", 0.4294, 0.1419, 0.8431], ["N", 0.3114, 0.1689, 0.9643], ["Si", 0.1098, 0.8823, 0.8517], ["O", 0.3431, 0.1965, 0.8002], ["N", 0.7848, 0.2941, 0.9251], ["Si", 0.5829, 0.4721, 0.6711], ["O", 0.1382, 0.6579, 0.6481], ["Si", 0.3333, 0.486, 0.7075], ["Si", 0.2615, 0.6146, 0.6608], ["N", 0.5135, 0.5374, 0.6949], ["Si", 0.9845, 0.9758, 0.8966], ["B", 0.0089, 0.8895, 0.7075], ["N", 0.9667, 0.1208, 0.6906], ["O", 0.8581, 0.2029, 0.8809], ["N", 0.829, 0.297, 0.691], ["B", 0.5648, 0.5969, 0.7223], ["N", 0.5916, 0.4535, 0.8336], ["N", 0.5091, 0.3853, 0.7681], ["Si", 0.0719, 0.6294, 0.8772], ["O", 0.7989, 0.6601, 0.9664], ["N", 0.6674, 0.3888, 0.6031], ["O", 0.9469, 0.4697, 0.8815], ["N", 0.1912, 0.3435, 0.9641], ["B", 0.886, 0.2652, 0.9397], ["N", 0.5969, 0.1262, 0.7218], ["Si", 0.333, 0.0025, 0.6135], ["N", 0.1139, 0.9735, 0.9193], ["O", 0.6219, 0.3636, 0.6886], ["N", 0.042, 0.5234, 0.9638], ["N", 0.1692, 0.8686, 0.6006], ["Si", 0.8722, 0.1802, 0.7089], ["B", 0.5369, 0.1216, 0.747], ["B", 0.8278, 0.9976, 0.6796], ["O", 0.0288, 0.4982, 0.5988], ["O", 0.6629, 0.3232, 0.9658], ["Si", 0.2868, 0.5759, 0.8537], ["N", 0.8877, 0.7899, 0.6935], ["B", 0.4712, 0.0634, 0.9119], ["N", 0.8996, 0.673, 0.603], ["Si", 0.686, 0.4894, 0.7558], ["O", 0.163, 0.8732, 0.9673], ["B", 0.1111, 0.1539, 0.6145], ["O", 0.74, 0.3952, 0.7383], ["O", 0.8308, 0.6053, 0.7736], ["N", 0.0004, 0.8825, 0.7383], ["Si", 0.7818, 0.2513, 0.6567], ["N", 0.4572, 0.3531, 0.6463], ["O", 0.981, 0.8904, 0.8687], ["O", 0.8703, 0.4242, 0.6402], ["O", 0.0619, 0.1152, 0.7642], ["Si", 0.3464, 0.3397, 0.9539], ["O", 0.2287, 0.6356, 0.878], ["O", 0.6458, 0.7891, 0.9689], ["O", 0.4346, 0.3181, 0.8817], ["O", 0.2613, 0.306, 0.675], ["B", 0.3959, 0.0464, 0.8663], ["N", 0.3359, 0.0055, 0.6484], ["N", 0.4444, 0.5905, 0.858], ["N", 0.6929, 0.6313, 0.7377], ["B", 0.4496, 0.2384, 0.7797], ["O", 0.4686, 0.4647, 0.598], ["Si", 0.6985, 0.3075, 0.7098], ["N", 0.3877, 0.1682, 0.5984], ["Si", 0.4921, 0.3394, 0.6127], ["N", 0.2818, 0.3382, 0.9206], ["B", 0.9685, 0.2086, 0.8959], ["O", 0.0797, 0.7143, 0.9059], ["Si", 0.152, 0.0092, 0.9535], ["Si", 0.4482, 0.8583, 0.9433], ["B", 0.6828, 0.8289, 0.9174], ["B", 0.178, 0.6099, 0.9582], ["O", 0.8033, 0.1354, 0.5989], ["B", 0.0312, 0.7988, 0.6158], ["Si", 0.247, 0.4804, 0.8022], ["O", 0.6804, 0.3263, 0.8727], ["O", 0.3521, 0.6709, 0.5972], ["Si", 0.7887, 0.5281, 0.6238], ["N", 0.4318, 0.5552, 0.8005], ["N", 0.9775, 0.0304, 0.6032], ["O", 0.4572, 0.9527, 0.6017], ["O", 0.0425, 0.1421, 0.8867], ["N", 0.8053, 0.9147, 0.6535], ["N", 0.1653, 0.4961, 0.8291], ["N", 0.1452, 0.0164, 0.6923], ["B", 0.9877, 0.9709, 0.7596], ["O", 0.6051, 0.1646, 0.6507], ["O", 0.5252, 0.1846, 0.928], ["Si", 0.5024, 0.5377, 0.8309], ["O", 0.4817, 0.9706, 0.683], ["Si", 0.1434, 0.1775, 0.6955], ["O", 0.4202, 0.7439, 0.6461], ["O", 0.0532, 0.7088, 0.85], ["N", 0.0082, 0.2748, 0.9235], ["N", 0.2522, 0.9435, 0.8741], ["O", 0.0113, 0.0072, 0.9674], ["Si", 0.6504, 0.6504, 0.9545], ["Si", 0.8065, 0.3197, 0.8893], ["N", 0.5025, 0.4898, 0.9651], ["N", 0.0204, 0.8403, 0.6429], ["Si", 0.8479, 0.7458, 0.7549], ["Si", 0.1015, 0.2657, 0.7493], ["N", 0.2644, 0.5767, 0.6929], ["N", 0.6532, 0.8581, 0.6044], ["N", 0.2144, 0.3955, 0.7726], ["O", 0.9445, 0.2479, 0.7391], ["Si", 0.0543, 0.5049, 0.6314], ["N", 0.732, 0.5917, 0.6505], ["O", 0.8487, 0.1584, 0.6449], ["O", 0.5055, 0.0717, 0.8848], ["O", 0.5256, 0.9831, 0.9672], ["Si", 0.4801, 0.7964, 0.6154], ["B", 0.5945, 0.0182, 0.7013], ["Si", 0.4111, 0.4765, 0.767], ["N", 0.2119, 0.3041, 0.7218], ["Si", 0.8184, 0.0147, 0.6219], ["N", 0.4922, 0.1408, 0.7704], ["O", 0.6518, 0.6869, 0.9223], ["N", 0.3604, 0.9234, 0.9235], ["B", 0.6575, 0.268, 0.9401], ["N", 0.1876, 0.1428, 0.6379], ["N", 0.3268, 0.6982, 0.9617], ["O", 0.852, 0.1973, 0.9652]]}, "definitions": "The barrier for holes is the channel's valence edge less the insulator's, and that for electrons is the insulator's conduction edge less the channel's. By our own rule, the glass's valence edge passes over one filled level for every 20 anions, which in oxides usually puts it 0.2 to 0.7 eV under the highest, and with nitrogen can put it further. Its conduction edge passes over up to as many empty levels that are spread over fewer than ten atoms.", "run_times": ["r²SCAN and HSE06 on the channel's crystal (8 atoms): 8 s on 16 vCPUs (Intel Xeon).", "melt, quench and vibrations of the glass with PET-MAD, 6 runs (134 atoms): 2,565 to 3,136 s each on 4 vCPUs (AMD EPYC).", "r²SCAN relaxation of the glass in the DFT code, 6 runs (134 atoms): 119 to 272 s each on 16 vCPUs (AMD EPYC).", "levels of the glass in the DFT code, once with HSE06 and twice with dielectric-dependent PBE0, 6 runs (134 atoms): 158 to 208 s each on 16 vCPUs (AMD EPYC).", "melt and quench of the insulator on the channel with PET-MAD, 10 runs (307 atoms): 1,135 to 2,115 s each on 16 vCPUs (AMD EPYC, Intel Xeon).", "r²SCAN relaxation of the stack in the DFT code, 10 runs (403 atoms): 185 to 526 s each on 16 vCPUs (AMD EPYC, Intel Xeon)."]}